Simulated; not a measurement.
{"material": "amorphous Si₈₈La₇Zr₅ oxide", "family": "silicate glasses and oxynitrides", "design": {"base": "Si", "second": "La", "second_percent": 7, "third": "Zr", "third_percent": 5, "fourth": null, "fourth_percent": 0, "nitrogen": 0}, "nominal_atomic_percent": {"La": 2.36, "O": 66.27, "Si": 29.68, "Zr": 1.69}, "method": "One cell of this glass, which learned potentials quenched from the melt and DFT then relaxed. One cell's values scatter about the glass's. Springs kept the hot anions from pairing. So fast a quench leaves more disorder than a real glass has, and the composition may really crystallise or unmix. VASP then calculated the cells in r²SCAN+rVV10 at one k-point, without spin. A cell counts as relaxed if no force is over 0.15 eV/Å. A learned potential proposes how the ions follow a strain or a field, and directions in which it slides are pinned. That can leave one cell's modulus a fifth too high. The moduli are Voigt's averages, an upper bound. Neighbours are counted within 1.32 times the cation's usual distance to its three nearest anions, and their means are over the cations. The mean bond length averages each kind of bond's median. The formation energy is from the elements' crystals and molecules, whose runs had their own cutoff and k-meshes, with no correction. The electrons' responses are plain r²SCAN's. The spectrum is of independent electrons on a finer mesh, with the empty bands raised by HSE06's shift. Tauc's line is fitted where α is 30,000 to 100,000 per cm, and no gap is given where it ends well below the cells' lowest transitions. The index is at 633 nm, from ε∞ in a finite field, with that spectrum's dispersion.", "check_against_measurements": {"summary": "Against measurements on dense films and bulk glasses of oxides and oxynitrides, this method's mean error, and its root-mean-square error in a change, were: density 1% low and 5% (45 cases); Young's modulus 18% low and 21% (29 cases); index 1% high and 3% (34 cases); dielectric constant κ 3% low and 37% (76 cases); Tauc gap 13% low and 23% (31 cases, and 1 with no value). Over amorphous materials of all sorts, they were 1% high and 2% for 50 bond lengths, and 1% high and 13% for 53 coordination numbers. No formation energy or thermal conductivity was compared.", "properties": {"density": {"bar": "met", "least_change_taken_as_resolved": "12%"}, "Young's modulus": {"bar": "missed, with an error in a change of 21% (23% among films), against a bar of 11% and 64% for predicting no change", "least_change_taken_as_resolved": "26%"}, "refractive index": {"bar": "missed, with an error in a change of 4.1% among films, against a bar of 3.5% and 19% for predicting no change", "least_change_taken_as_resolved": "7%"}, "dielectric constant κ": {"bar": "missed, with an error in a change of 37% (45% among films), against a bar of 15% and 90% for predicting no change", "least_change_taken_as_resolved": "57%"}, "Tauc gap": {"bar": "missed, with an error in a change of 23%, against a bar of 9% and 39% for predicting no change", "least_change_taken_as_resolved": "26%"}, "mean bond length": {"bar": "missed, with an error in a change of 2.7% among films, against a bar of 2% and 22% for predicting no change", "least_change_taken_as_resolved": "4%"}, "mean coordination number": {"bar": "missed, with an error in a change of 13% (15% among films), against a bar of 10% and 69% for predicting no change", "least_change_taken_as_resolved": "17%"}}}, "atoms_in_the_cell": {"La": 2, "O": 67, "Si": 30, "Zr": 2}, "density_g_per_cm3": 2.53, "youngs_modulus_gpa": 53.662, "mean_coordination": 4.118, "mean_bond_length_angstrom": 1.706, "formation_energy_ev_per_atom": -3.057, "static_dielectric_constant": 4.566, "refractive_index": 1.512, "tauc_gap_ev": 6.709, "bulk_modulus_gpa": 30.592, "shear_modulus_gpa": 22.217, "electronic_dielectric_constant": 2.258, "hse06_gap_between_levels_at_gamma_ev": 6.4, "failures": [], "structure_from_the_learned_potential": {"cubic_cell_side_angstrom": 11.574, "positions_angstrom": {"La": [[7.123, 7.242, 3.375], [7.94, 11.241, 3.808]], "O": [[11.243, 7.91, 11.34], [7.887, 1.985, 10.708], [5.73, 9.334, 7.563], [10.741, 11.152, 3.865], [5.184, 4.058, 6.109], [7.812, 3.462, 3.47], [5.222, 3.571, 3.333], [10.391, 4.643, 5.695], [9.127, 2.757, 1.324], [3.035, 4.311, 4.659], [1.936, 7.29, 0.738], [10.128, 8.218, 6.105], [3.228, 5.147, 11.465], [5.537, 6.866, 4.852], [10.347, 2.639, 10.223], [10.613, 9.872, 1.505], [5.766, 0.065, 3.519], [0.851, 1.488, 3.341], [6.175, 8.879, 2.192], [11.507, 1.435, 5.798], [8.458, 0.329, 5.916], [10.326, 4.328, 3.034], [2.446, 1.488, 6.724], [1.338, 6.203, 9.996], [8.221, 6.503, 10.295], [4.956, 0.469, 0.269], [9.177, 6.431, 7.878], [1.893, 8.727, 10.111], [3.11, 9.658, 7.965], [9.814, 6.635, 4.043], [8.733, 8.977, 4.007], [8.84, 1.785, 8.194], [3.397, 4.702, 8.924], [6.463, 2.891, 1.255], [8.742, 8.598, 0.206], [7.521, 0.658, 1.577], [9.947, 10.969, 7.916], [10.981, 4.291, 8.407], [4.242, 9.501, 0.404], [2.622, 5.359, 2.368], [4.452, 11.392, 6.499], [0.488, 1.927, 8.355], [2.898, 6.966, 4.445], [2.578, 11.526, 4.604], [0.118, 6.384, 7.115], [6.816, 5.445, 2.04], [0.727, 5.589, 4.181], [1.31, 3.637, 10.211], [10.801, 8.501, 8.55], [5.568, 10.425, 9.916], [3.201, 1.06, 2.256], [1.072, 3.747, 6.562], [10.382, 10.232, 10.456], [11.404, 8.699, 3.748], [7.373, 11.263, 8.25], [4.246, 1.938, 4.918], [0.804, 10.635, 8.756], [6.602, 5.784, 8.314], [7.64, 8.89, 9.361], [4.426, 7.057, 1.436], [8.37, 4.137, 9.207], [3.906, 6.735, 6.883], [3.045, 11.063, 10.21], [6.223, 7.87, 11.33], [9.792, 1.864, 3.772], [4.058, 8.994, 5.576], [1.367, 10.618, 2.509]], "Si": [[8.109, 5.699, 8.892], [4.439, 3.525, 4.795], [2.223, 10.046, 9.253], [2.337, 4.908, 10.121], [3.455, 0.77, 5.685], [7.692, 7.969, 10.702], [2.318, 5.563, 3.926], [0.041, 3.12, 9.356], [4.443, 10.793, 11.005], [7.812, 1.98, 0.737], [3.091, 6.222, 1.101], [10.261, 9.155, 0.087], [2.067, 0.394, 3.123], [6.58, 3.981, 2.512], [8.661, 0.313, 7.493], [4.137, 7.388, 5.408], [10.047, 8.208, 4.504], [1.182, 7.54, 10.906], [10.854, 10.104, 8.899], [0.988, 2.127, 6.837], [11.475, 10.052, 2.862], [4.329, 9.832, 6.921], [10.731, 5.3, 4.246], [10.431, 7.382, 7.456], [8.847, 2.638, 9.56], [6.59, 9.982, 8.777], [5.267, 8.386, 0.974], [11.149, 1.12, 4.259], [11.445, 4.785, 6.946], [9.29, 3.122, 2.887]], "Zr": [[4.832, 5.244, 7.658], [5.2, 1.154, 2.097]]}}, "structure_relaxed_by_dft": {"cubic_cell_side_angstrom": 11.594, "positions_angstrom": {"La": [[7.141, 7.269, 3.406], [7.96, 11.267, 3.813]], "O": [[11.264, 7.93, 11.356], [7.877, 2.019, 10.718], [5.75, 9.356, 7.568], [10.766, 11.165, 3.869], [5.19, 4.082, 6.123], [7.82, 3.442, 3.478], [5.235, 3.562, 3.361], [10.404, 4.658, 5.709], [9.128, 2.774, 1.322], [3.034, 4.311, 4.666], [1.936, 7.296, 0.738], [10.169, 8.231, 6.113], [3.217, 5.146, 11.489], [5.532, 6.868, 4.86], [10.348, 2.643, 10.238], [10.64, 9.889, 1.505], [5.79, 0.111, 3.536], [0.865, 1.481, 3.366], [6.183, 8.884, 2.207], [11.501, 1.431, 5.81], [8.493, 0.327, 5.92], [10.333, 4.329, 3.05], [2.419, 1.463, 6.74], [1.328, 6.207, 10.022], [8.244, 6.523, 10.308], [4.959, 0.468, 0.263], [9.198, 6.448, 7.884], [1.903, 8.729, 10.125], [3.128, 9.653, 7.983], [9.844, 6.65, 4.049], [8.765, 8.999, 4.019], [8.847, 1.79, 8.204], [3.392, 4.724, 8.939], [6.468, 2.913, 1.263], [8.766, 8.631, 0.193], [7.52, 0.672, 1.561], [9.973, 10.998, 7.93], [11.001, 4.296, 8.423], [4.269, 9.516, 0.396], [2.645, 5.379, 2.381], [4.447, 11.414, 6.532], [0.468, 1.923, 8.371], [2.888, 6.972, 4.477], [2.596, 11.53, 4.615], [0.125, 6.39, 7.133], [6.827, 5.461, 2.09], [0.728, 5.586, 4.186], [1.305, 3.638, 10.223], [10.819, 8.52, 8.565], [5.586, 10.449, 9.925], [3.223, 1.058, 2.275], [1.064, 3.741, 6.574], [10.419, 10.258, 10.47], [11.435, 8.714, 3.751], [7.398, 11.28, 8.256], [4.232, 1.947, 4.959], [0.819, 10.641, 8.76], [6.619, 5.824, 8.316], [7.654, 8.906, 9.372], [4.437, 7.066, 1.408], [8.386, 4.157, 9.208], [3.91, 6.762, 6.911], [3.055, 11.067, 10.221], [6.252, 7.894, 11.357], [9.815, 1.856, 3.757], [4.075, 9.012, 5.585], [1.376, 10.636, 2.516]], "Si": [[8.128, 5.723, 8.901], [4.438, 3.53, 4.815], [2.234, 10.047, 9.265], [2.329, 4.912, 10.142], [3.448, 0.765, 5.709], [7.716, 7.991, 10.717], [2.322, 5.57, 3.937], [0.029, 3.119, 9.375], [4.458, 10.807, 11.014], [7.812, 2.001, 0.729], [3.096, 6.231, 1.101], [10.288, 9.182, 0.081], [2.081, 0.387, 3.136], [6.584, 3.988, 2.536], [8.685, 0.317, 7.501], [4.135, 7.402, 5.423], [10.081, 8.221, 4.512], [1.183, 7.549, 10.926], [10.882, 10.126, 8.906], [0.967, 2.119, 6.851], [11.502, 10.069, 2.863], [4.34, 9.846, 6.936], [10.752, 5.305, 4.255], [10.461, 7.395, 7.47], [8.851, 2.653, 9.566], [6.61, 10.004, 8.786], [5.283, 8.397, 0.975], [11.168, 1.115, 4.267], [11.464, 4.79, 6.961], [9.301, 3.121, 2.889]], "Zr": [[4.838, 5.265, 7.68], [5.212, 1.168, 2.087]]}}, "run_times": ["melt and quench on the learned potential PET-MAD-S 1.6 (with VASP's single points, to correct its pressure), 6 runs (98 to 101 atoms): 2,830 to 7,549 s each on 4 vCPUs (AMD EPYC, Intel Xeon).", "r²SCAN+rVV10 relaxation in VASP, 6 runs (98 to 101 atoms): 232 to 1,305 s each on 16 vCPUs (AMD EPYC, Intel Xeon).", "r²SCAN response to a field in VASP, 4 runs (100 to 101 atoms): 3,123 to 4,624 s each on 16 vCPUs (AMD EPYC).", "r²SCAN response to a field in VASP (again, by damped steps, as the Born charges had missed their sum rule), 2 runs (100 to 101 atoms): 1,994 to 2,531 s each on 16 vCPUs (AMD EPYC).", "r²SCAN+rVV10 force constants in VASP, 4 runs (100 to 101 atoms): 504 to 1,269 s each on 16 vCPUs (AMD EPYC, Intel Xeon).", "r²SCAN+rVV10 elastic constants in VASP, 6 runs (98 to 101 atoms): 878 to 1,580 s each on 16 vCPUs (AMD EPYC).", "HSE06 levels in VASP, 4 runs (100 to 101 atoms): 218 to 296 s each on 16 vCPUs (AMD EPYC).", "r²SCAN optical spectrum in VASP, 4 runs (100 to 101 atoms): 495 to 981 s each on 16 vCPUs (AMD EPYC, Intel Xeon)."]}